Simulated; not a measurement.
{"formula": "Ba2InGaO5", "space_group": "Imma", "property": "point defect", "of": {"defect": "Sn on In's site"}, "method": {"name": "r²SCAN supercell at one k-point, searched from several starting structures in PBEsol, corrected for its size, and set against HSE06's band edges", "program": "VASP 6.6.1, with our DFT code for the band edges and the permittivity, and pydefect 0.10.1 for the correction", "known_error": "Twenty donors' levels were 0.15 eV from measured ones on average, but the seven deeper than 0.1 eV were 0.4 off and the worst 1.4; formation energies were 0.5 eV off for Schottky and Frenkel pairs, nearly all in halides, and a like calculation of neutral oxygen vacancies was 0.8 eV off."}, "notes": ["Charges from +1 to −1 were calculated, in a supercell of 90 atoms whose images lie 12.2 Å apart. There, at one mean-value k-point, away from Γ, VASP relaxed eleven defect structures with PBEsol, and then, with r²SCAN, the best at each charge that the defect held. A relaxation stops, often at its first step in the second functional, once it is predicted to gain under 4 meV more in the first or 8 meV in the second, and that gain is counted. One that runs out of steps may have up to 50 meV left. The size correction (after Kumagai and Oba) uses a static permittivity of 14.2 to 20.0 by axis.", "The remaining notes are on the crystal's structure and ground state.", "The gap of an oxide of Zn, Cd, In or tetravalent Sn in r²SCAN is often half the real one."], "caution": "Some of these results are doubtful; see the notes after them.", "structure": {"cell": {"a": 5.939, "b": 15.535, "c": 6.136}, "sites": [["Ba", "8h", 0, 0.1191, 0.5057], ["In", "4a", 0, 0, 0], ["Ga", "4e", 0, 0.25, 0.0651], ["O", "4c", 0.25, 0.25, 0.25], ["O", "8g", 0.25, 0.0113, 0.25], ["O", "8h", 0, 0.1459, 0.9296]], "relaxed_in": "r²SCAN", "starting_structure": "a calculated one from the Materials Project"}, "values": {"host_band_gap_eV": 2.91, "stable_charges": [1, 0], "transition_levels": [{"charges": "+1/0", "above_valence_band_eV": 2.89, "below_conduction_band_eV": 0.02, "kind": "shallow donor"}], "formation_energy_with_fermi_level_at_valence_band_top_eV": {"+1": -1.92, "0": 0.97, "-1": 4.58}, "formation_energy_with_fermi_level_in_mid_gap_eV": -0.47, "growth_for_these_energies": {"favours_the_defect": "most", "chemical_potentials_from_elements_at_0_K_eV": {"Sn": -0.11, "In": 0.0}, "in_equilibrium_with": ["elemental In", "solid Ba₃Ga₄O₉ from the Materials Project", "solid Ba₂SnO₄ from the Materials Project", "solid Ba₃Sn₂O₇ from the Materials Project"]}}, "ground_state": {"method": "r²SCAN", "program": "our DFT code", "energy_above_hull_meV_per_atom": 0, "magnetic_order": "none"}, "notes_on_the_results": {"notes": ["Aligned by the mean electrostatic potential, HSE06's valence-band top lies 0.60 eV below r²SCAN's, and its conduction-band bottom 0.23 eV above r²SCAN's, whose gap is 2.08 eV with the supercell's settings. Unless it is said below, a deep level stays put while those edges move, so its depth changes by that edge's shift.", "The level (+1/0) is shallow: no deeper state of its electron was found by a search that began in PBEsol, and a hydrogen-like model with a calculated band mass of 0.29 free-electron masses binds it by roughly 0.015 eV. No negative state was found to be stable in the gap (though the crossing (+1/−1) lies only 0.34 eV inside the conduction band).", "At a charge of +1, it has 6 O at 2.06 to 2.19 Å, where In had 6 O at 2.14 to 2.31 Å.", "At a charge of −1 it or the atoms near it can rearrange, but the best such structure that was found misses being stable by 0.69 eV where it comes nearest: it has 5 O at 2.21 to 2.25 Å, where In had 6 O at 2.14 to 2.31 Å (of which 1 O is now 3.01 Å away), and one O atom has moved 0.8 Å away from the defect's site.", "At a charge of −1 the extra electrons spread widely from each of the search's usual starting structures that settled in PBEsol, whose conduction band lies too low. So four distorted starting structures were relaxed again at a k-point where that band lies 0.89 eV higher. The lowest structure that kept those electrons localised was relaxed in r²SCAN at the usual k-point, and kept them there too.", "O₂ is taken as no richer than at 1000 K and 1 bar, and all else is at 0 K. With the Fermi level less than 1.92 eV above the valence-band top its energy is below zero, so it would form until it had pushed the Fermi level back.", "Only the nearest neighbours are listed, so longer bonds may be left out. HSE06 often makes so wide a gap too narrow, by a few tenths of an eV or, in the widest, by over 2 eV, so levels may lie further from one edge or both than is given, and one just inside the true gap may be missed. The edges' error also passes into the formation energies of charged states, and of those with a shallow or localised carrier.", "The remaining notes are on the crystal's structure and ground state.", "The crystal's relaxation began in space group Ima2 with 18 atoms in the primitive cell, and ended within 0.03 Å of the higher symmetry of space group Imma."]}, "run_times": {"this_property": ["Our DFT code, r²SCAN single point, 2 runs (18 atoms): 20 s (32 k-points) and 43 s (144 k-points) on 4 vCPUs (AMD EPYC).", "Our DFT code, HSE06 single point (18 atoms, 32 k-points): 62 s on 16 vCPUs (AMD EPYC).", "Our DFT code, r²SCAN single point with band energies (18 atoms, 64 k-points, bands at 4 k-points): 27 s on 4 vCPUs (AMD EPYC).", "Our DFT code, r²SCAN DFPT Γ-point phonons, permittivity and Born charges with their ground state (18 atoms, 64 k-points, further k-points of its own for the field's response): 2.1 min on 16 vCPUs (Intel Xeon).", "pydefect, finite-size charge corrections, 13 runs: 2 to 3 s each on 4 vCPUs (AMD EPYC), summing to 35 s.", "Its runs, timed or not, include those on the perfect crystal, and any on an element, but not those behind its hull of competing phases."]}}